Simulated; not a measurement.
{"series": "Se in place of the X (X is the site's own atom), at the dangling bond that H154 leaves in a stack of Si₃N₄ on the polar faces of Al₀.₂₅Ga₀.₇₅N, and in stacks of the same bonding, by the channel's share of Al", "what_changes": "the channel's share of Al", "about": "These values are gathered from the members' own records, and the series may have further members that aren't given here. A pair of members is compared in the methods that have both. The methods disagree on it if two put it in opposite orders, each by more than any stated margin, and it's otherwise too close to tell if one is within that margin. Signs are counted likewise. A percentage is null where the mean size is within the margin. Agreement between methods doesn't show that they're right.", "quantities": [{"quantity": "the energy that passivation takes up, in eV, with atoms exchanged with their elements and the Fermi level at mid-gap in the material that each member names", "methods_and_checks": [{"for": ["0%: a dangling bond on N, backed by two Si and one Ga, with GaN"], "about": "Plane-wave PAW DFT, with waves that fade out about a cutoff of 510 eV and end at 561, the one k-point (¼, ¼, ¼) and 0.01 eV of Gaussian smearing. The meta-GGA r²SCAN and the screened hybrid HSE06 each relaxed all the atoms, at a fixed lattice. The learned potential PET-MAD proposed the forms. Each defect is in its lowest held charge, and a group such as OH is whole unless a note says otherwise. A layer's band edges are calculated apart, in the same functional on a k-mesh, and lined up by the potential at its inner atoms. They are the bulk material's, and lack a thin layer's confinement, though a monolayer's are those of the lone sheet. A crystal's have r²SCAN's shift from spin–orbit coupling, which nothing else has, and a glass's lie in the tails of its bands. Against 10 measured activation energies of H₂'s reaction with dangling bonds and of the H's loss, with zero-point terms, HSE06 was 0.35 eV off on average (16% of their size). That missed our marks, but beat predicting no change between like cases. The others' mean misses were: HISS 0.36 eV (17%), r²SCAN 0.39 eV (18%). At the Si and Ge of a channel, its barriers counted from H₂ in the gas were on average 0.33 eV too low (21%), and its energies to free an H atom 0.48 eV too high (18%). Some of the measured barriers count from H₂ dissolved in the oxide, which could move that first error by 0.1 eV (6%) either way. Those are all in Si, SiGe, SiC or SiO₂, and no other material's, passivant's or step's energy was checked. r²SCAN's anharmonic X–H stretches were on average 2.6% from 12 measured ones, some of them on free surfaces. That failed our check, as it did no better between like cases than predicting no change. Against 10 measured levels of dangling bonds at Si and SiC under SiO₂, HSE06 was 0.58 eV off on average (28% of the gap). That failed our check, as it did no better between like cases than predicting no change. On Si its +1/0 levels were on average 0.31 eV too low (28%), and its 0/−1 levels 0.13 eV too high (12%). On SiC those of a C adatom over a second-layer C, which may not be the measured centre, were 2.01 eV too high (62%). On the hollow site, which was tried afterwards, its +1/0 level was 0.43 eV too low (13%), and its 0/−1 level 0.92 eV too high (28%). Against 46 measured levels of main-group defects in bulk crystals, placed in the middle of such stacks' channels, HSE06 gave a value for 43, and was 0.13 eV off on average (7% of the gap). That missed our marks, but beat predicting no change between like cases. Against 24 measured levels of transition metals placed likewise, HSE06 was 0.18 eV off on average (13% of the gap). That passed our check. Against 9 measured levels in insulators, which are less surely assigned, HSE06 gave a value for 7, and was 0.54 eV off on average (8% of the insulator's calculated gap), mostly too low. That missed our marks, but beat predicting no change between like cases. Against 36 measured valence offsets at insulators, HSE06 was 0.73 eV off on average (36% of their size), mostly too low. That missed our marks, but beat predicting no change between like cases. HSE06's isotropic hyperfine couplings were a median of 22% from 9 measured ones. That missed our marks, but beat predicting no change between like cases. For Si₃N₄ on the polar faces of GaN, the HSE06 barrier for holes from amorphous Si₃N₄ into GaN, at its (0001) face, is 0.10 eV (23%) over the median of 4 laboratories' measurements, which span 1.6 eV. For Si₃N₄ on the polar faces of GaN, the HSE06 barrier for holes from GaN into amorphous Si₃N₄, at its (000-1) face, is 0.51 eV (11% of the latter layer's calculated gap) under the median of 2 laboratories' measurements. At the nitride's K centre (a dangling bond on Si with three N behind it), HSE06 had the neutral's spin on that Si, as measured, at 6 of 6 sites, and the measured negative U at 2 of 6 sites (with no value at 1). The mean of its two levels was 1.22 eV too low (27% of the gap). This is no independent check. "}, {"for": ["25%: a dangling bond on N, backed by two Si and one Al, with Al₀.₂₅Ga₀.₇₅N"], "about": "Plane-wave PAW DFT, with waves that fade out about a cutoff of 510 eV and end at 561, the one k-point (¼, ¼, ¼) and 0.01 eV of Gaussian smearing. The meta-GGA r²SCAN and the screened hybrid HSE06 each relaxed all the atoms, at a fixed lattice. The learned potential PET-MAD proposed the forms. Each defect is in its lowest held charge, and a group such as OH is whole unless a note says otherwise. A layer's band edges are calculated apart, in the same functional on a k-mesh, and lined up by the potential at its inner atoms. They are the bulk material's, and lack a thin layer's confinement, though a monolayer's are those of the lone sheet. A crystal's have r²SCAN's shift from spin–orbit coupling, which nothing else has, and a glass's lie in the tails of its bands. Against 10 measured activation energies of H₂'s reaction with dangling bonds and of the H's loss, with zero-point terms, HSE06 was 0.35 eV off on average (16% of their size). That missed our marks, but beat predicting no change between like cases. The others' mean misses were: HISS 0.36 eV (17%), r²SCAN 0.39 eV (18%). At the Si and Ge of a channel, its barriers counted from H₂ in the gas were on average 0.33 eV too low (21%), and its energies to free an H atom 0.48 eV too high (18%). Some of the measured barriers count from H₂ dissolved in the oxide, which could move that first error by 0.1 eV (6%) either way. Those are all in Si, SiGe, SiC or SiO₂, and no other material's, passivant's or step's energy was checked. r²SCAN's anharmonic X–H stretches were on average 2.6% from 12 measured ones, some of them on free surfaces. That failed our check, as it did no better between like cases than predicting no change. Against 10 measured levels of dangling bonds at Si and SiC under SiO₂, HSE06 was 0.58 eV off on average (28% of the gap). That failed our check, as it did no better between like cases than predicting no change. On Si its +1/0 levels were on average 0.31 eV too low (28%), and its 0/−1 levels 0.13 eV too high (12%). On SiC those of a C adatom over a second-layer C, which may not be the measured centre, were 2.01 eV too high (62%). On the hollow site, which was tried afterwards, its +1/0 level was 0.43 eV too low (13%), and its 0/−1 level 0.92 eV too high (28%). Against 46 measured levels of main-group defects in bulk crystals, placed in the middle of such stacks' channels, HSE06 gave a value for 43, and was 0.13 eV off on average (7% of the gap). That missed our marks, but beat predicting no change between like cases. Against 24 measured levels of transition metals placed likewise, HSE06 was 0.18 eV off on average (13% of the gap). That passed our check. Against 9 measured levels in insulators, which are less surely assigned, HSE06 gave a value for 7, and was 0.54 eV off on average (8% of the insulator's calculated gap), mostly too low. That missed our marks, but beat predicting no change between like cases. Against 36 measured valence offsets at insulators, HSE06 was 0.73 eV off on average (36% of their size), mostly too low. That missed our marks, but beat predicting no change between like cases. HSE06's isotropic hyperfine couplings were a median of 22% from 9 measured ones. That missed our marks, but beat predicting no change between like cases. For Si₃N₄ on the polar faces of Al₀.₂₅Ga₀.₇₅N, the HSE06 barrier for holes from Al₀.₂₅Ga₀.₇₅N into amorphous Si₃N₄, at its (0001) face, is 0.83 eV (19% of the latter layer's calculated gap) under one laboratory's measurement. For Si₃N₄ on the polar faces of Al₀.₂₅Ga₀.₇₅N, the HSE06 barrier for electrons from Al₀.₂₅Ga₀.₇₅N into amorphous Si₃N₄, at its (0001) face, is 0.70 eV (94%) over one laboratory's measurement. At the nitride's K centre (a dangling bond on Si with three N behind it), HSE06 had the neutral's spin on that Si, as measured, at 6 of 6 sites, and the measured negative U at 2 of 6 sites (with no value at 1). The mean of its two levels was 1.22 eV too low (27% of the gap). This is no independent check. "}], "members": [{"member": "0%: a dangling bond on N, backed by two Si and one Ga, with GaN", "note": "At mid-gap HSE06 has the charge −1 when bare, and 0 with the passivant. With the passivant: In HSE06's charge +2 one of the stack's own H atoms has left its bond (Ga137–H160), which makes another defect. Its energy and levels include that reaction. ", "HSE06": 0.31, "HISS": 0.22, "r²SCAN": 0.65}, {"member": "25%: a dangling bond on N, backed by two Si and one Al, with Al₀.₂₅Ga₀.₇₅N", "note": "At mid-gap HSE06 has the charge −1 when bare, and 0 with the passivant. With the passivant: In HSE06's charge +2 one of the stack's own H atoms has left its bond (Ga137–H160), which makes another defect. Its energy and levels include that reaction. ", "HSE06": 0.58, "HISS": 0.51, "r²SCAN": 0.96}], "agreement": {"margin": 0.05, "all methods": {"on_each_member's_sign": {"agree": 2, "disagree": 0}, "on_each_pair's_order": {"agree": 1, "disagree": 0}}, "HISS against HSE06": {"on_each_member's_sign": {"agree": 2, "disagree": 0}, "on_each_pair's_order": {"agree": 1, "disagree": 0}, "mean_difference": -0.08, "mean_absolute_difference_as_percent_of_the_mean_size": 18.0, "mean_absolute_difference_in_changes_between_members_as_percent_of_their_mean_size": 7.4}, "r²SCAN against HSE06": {"on_each_member's_sign": {"agree": 2, "disagree": 0}, "on_each_pair's_order": {"agree": 1, "disagree": 0}, "mean_difference": 0.36, "mean_absolute_difference_as_percent_of_the_mean_size": 80.9, "mean_absolute_difference_in_changes_between_members_as_percent_of_their_mean_size": 14.8}}}]}